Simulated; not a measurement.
{"formula": "ScFeRhIr", "space_group": "F-43m", "property": "magnetocrystalline anisotropy and orbital moments", "method": {"name": "r²SCAN with spin–orbit coupling, by second variation with a local stand-in for r²SCAN's exchange–correlation kernel in the spins' response", "program": "dft", "known_error": "We haven't tested its orbital moments against measurements."}, "notes": ["Orbital moments are means over a site's atoms, within atomic spheres, in second variation, and positive where parallel to the atom's spin.", "The finest k-mesh has 729 points, with 46 empty bands and a smearing of 0.1 eV.", "The remaining notes are on the crystal's structure and ground state.", "r²SCAN puts the magnetic metals Cr, Fe and Co too low in energy beside many of their compounds, so one that has been made can seem unstable, most of all where that element is among its competing phases.", "The magnetic orders were compared without spin–orbit coupling, which is strong on Rh, and can change which is lowest.", "r²SCAN can give a metal moments that are too large, or that the real one lacks, and can choose the wrong order."], "values": {"anisotropy_constant_MJ_per_m3": null, "spin_magnetisation_T": 0.91, "orbital_moments_μB": {"spins along a": {"Fe": 0.075, "Rh": 0.034, "Ir": 0.088}}}, "structure": {"cell": {"a": 6.21}, "sites": [["Sc", "4a", 0, 0, 0], ["Fe", "4b", 0.5, 0.5, 0.5], ["Rh", "4c", 0.25, 0.25, 0.25], ["Ir", "4d", 0.75, 0.75, 0.75]], "relaxed_in": "r²SCAN", "starting_structure": "a calculated one from the Alexandria database"}, "ground_state": {"method": "r²SCAN", "program": "dft", "energy_above_hull_meV_per_atom": 76, "magnetic_order": "ferromagnetic"}, "notes_on_the_results": {"notes": ["Spin–orbit coupling is added to the collinear state by second variation. In r²SCAN the spin moments within atomic spheres are Fe 3.54, Rh 0.69, Ir 0.62 μB.", "The crystal and its order are cubic, so to second order in the coupling no direction is favoured. The fourth-order constant that is left isn't calculated. In a metal it is usually some hundredths of a MJ/m³, but can be much more where an atom has a large orbital moment."]}, "run_times": {"this_property": ["r²SCAN single point with force-theorem magnetic anisotropy (4 atoms, 9×9×9 k-mesh, spin-polarised): 32 s on 4 vCPUs (Intel Xeon)."]}}